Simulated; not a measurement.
{"formula": "Na2PtF6", "space_group": "P321", "property": "piezoelectric response", "method": {"name": "r²SCAN, from the Berry phases and stresses of strained cells, the Born charges and the vibrations at Γ, at 0 K", "program": "dft", "known_error": "In our tests of r²SCAN on three crystals like wurtzite, d₃₃ was 2 to 20% from the measured one, and a soft crystal's coefficients, or those whose electrons' and atoms' parts largely cancel, can be much further off."}, "notes": ["The coefficients are the independent ones of one domain, in Voigt's notation, with x along a and y in the plane of a and b. e is for a held strain, and d for a free crystal. Both change sign in the inverted crystal.", "The values leave out spin–orbit coupling.", "The remaining notes are on the crystal's structure and ground state.", "In our tests on compounds of Rh, Ir, Pd, Pt or Au with oxygen or a halogen, the gap in r²SCAN was typically 30 to 50% narrower than HSE06's, which may itself be too wide.", "With spin–orbit coupling a gap in r²SCAN is usually too narrow, so it needn't be nearer the real one than the gap without."], "caution": "Some of these results are doubtful; see the notes after them.", "structure": {"cell": {"a": 9.301, "c": 5.11}, "sites": [["Na", "3e", 0.3676, 0, 0], ["Na", "3f", 0.7014, 0, 0.5], ["Pt", "1a", 0, 0, 0], ["Pt", "2d", "1/3", "2/3", 0.4967], ["F", "6g", 0.095, 0.2016, 0.2086], ["F", "6g", 0.1348, 0.5849, 0.2821], ["F", "6g", 0.2208, 0.4671, 0.7107]], "relaxed_in": "r²SCAN", "starting_structure": "a calculated one from the Materials Project"}, "values": {"largest_longitudinal_e_C_per_m2": 0.04, "largest_longitudinal_d_pC_per_N": 1.5, "largest_shear_d_pC_per_N": 3.1, "size_of_hydrostatic_d_pC_per_N": 0.0, "largest_longitudinal_g_mV_m_per_N": 39.8, "largest_thickness_coupling_k2_percent": 0.1, "largest_shear_thickness_coupling_k2_percent": 0.3, "largest_clamped_film_e31f_C_per_m2": 0.06, "largest_harvesting_figure_GPa": 0.11, "e_C_per_m2": {"e11": 0.04, "e14": -0.01}, "d_pC_per_N": {"d11": 1.5, "d14": -0.7}, "elastic_constants_GPa": {"C11": 54.0, "C12": 28.2, "C13": 29.2, "C33": 35.6, "C44": 16.4, "C14": -0.3}}, "ground_state": {"method": "r²SCAN", "program": "dft", "energy_above_hull_meV_per_atom": 0, "magnetic_order": "none"}, "notes_on_the_results": {"notes": ["The longitudinal e is largest in size along a, at +0.04 C/m². Of that, 0.00 comes from the electrons with the atoms held, and +0.04 from the atoms' shifts.", "A plate's most nearly longitudinal thickness vibration has a coupling k² of up to 0.1%, with the plate's normal along a. Along it, the static permittivity with the cell held is 4.4, and the stiffness against stretching is 54 GPa. A shear thickness vibration's k² is up to 0.3%, with the normal along (x, y, z) = (0.00, −0.99, 0.11). Its motion is along (x, y, z) = (1.00, 0.00, 0.00), with an e of 0.04 C/m² in size and a stiffness at zero field of 13.0 GPa. The static permittivity along that normal is 4.4.", "In a film that its substrate holds in the plane, the transverse coefficient e₃₁,f, which is the charge on its faces for a stretch in the plane, is up to 0.06 C/m² in size, with the film's normal along a. With that normal, e₃₁,f is −0.06 C/m² for a stretch along (x, y, z) = (0.00, 0.96, 0.27), against −0.02 for one across that. Of the −0.06, −0.02 comes from the electrons with the atoms held, and −0.04 from the atoms' shifts. The harvesting figure e₃₁,f²/ε is up to 0.11 GPa, with the normal along a, where the film's relative permittivity is 4.4.", "In size, the largest longitudinal d is 1.5 pC/N, along a. The largest voltage coefficient g of a plate with electrodes on its faces, which is d over the free crystal's permittivity, both along its normal, is 39.8 mV m/N, along a. The largest shear coefficient of any cut is 3.1 pC/N in size, with the field along (x, y, z) = (0.00, −0.99, 0.11), and the shear in a plane that contains the field. The crystal isn't polar, so an equal pressure on all sides gives no polarisation.", "No total e here reaches 0.1 C/m², and two programs' values can differ by 0.02 C/m², so e and the figures that follow from it are rough."]}, "run_times": {"this_property": ["r²SCAN DFPT Γ-point phonons, permittivity and Born charges with their ground state (27 atoms, 36 k-points, further k-points of its own for the field's response): 2.9 min on 16 vCPUs (Intel Xeon).", "r²SCAN single point with Berry-phase polarisation, 5 runs (27 atoms, 45 k-points): 21 to 48 s each on 4 vCPUs, summing to 2.7 min.", "Together these used 57 vCPU-minutes."]}}